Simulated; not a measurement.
{"formula": "AgFeSe2", "space_group": "I-42d", "property": "relaxed structure and ground state", "method": {"name": "r²SCAN+D3", "program": "dft", "in_general": "The crystal is relaxed with density functional theory in a plane-wave PAW code, using r²SCAN+D3, with spin. That is r²SCAN, a meta-GGA functional, with the D3(BJ) correction for dispersion forces. DFT starts from a learned potential's guess (PET-MAD or PET-OMat) where that lies near the starting structure, and from the starting structure too where the guess goes far. A few collinear magnetic orders are tried wherever a moment survives, and the relaxation keeps the starting symmetry unless such an order lowers it. All this is at 0 K, for perfectly ordered crystals, without zero-point energy, spin–orbit coupling or a Hubbard U. D3 adds an attraction between pairs of atoms, whose strength goes by their elements and their numbers of neighbours. It is used with Becke–Johnson damping and without its three-body term. D4 has one, but its pair terms differ too, since they depend on charges and have other fitted numbers. In the binding between layers, chains or molecules, that difference outweighed the triples in about half of 38 crystals that we compared. For some elements the pairs' strength can change abruptly with the number of neighbours, which put steps of up to 75 meV per atom in the energies of their measured crystals as we scaled the cells. Such steps turned up with Cr, Mn, Fe, Co, Ni, Ge, Mo, Tc, Ru, Pd, In, Sn, W, Re, Tl and Pb, though seldom with some of them."}, "notes": ["The dispersion term of r²SCAN+D3 can change abruptly with an atom's number of neighbours. As we scaled measured crystals' cells, this put steps of up to 43 meV per atom in the energies of some with Fe. We didn't check this crystal or its elements' references for such a step. One could make its cell and energy wrong."], "values": {"volume_Å3_per_atom": 23.54, "density_g_per_cm3": 5.67, "formation_energy_eV_per_atom": -0.308, "band_gap_eV": 0.65, "least_direct_gap_eV": 0.94, "magnetic_order": "antiferromagnetic", "net_spin_moment_μB_per_formula_unit": 0.0, "largest_atomic_spin_moment_μB": 3.42}, "structure": {"cell": {"a": 5.894, "c": 10.844}, "sites": [["Ag", "4a", 0, 0, 0], ["Fe", "4b", 0, 0, 0.5], ["Se", "8d", 0.2883, 0.25, 0.125]], "relaxed_in": "r²SCAN+D3", "starting_structure": "a calculated one from the Alexandria database", "before_relaxation": {"space_group": "I-42d", "cell": {"a": 5.92, "c": 11.084}, "sites": [["Ag", "4a", 0, 0, 0], ["Fe", "4b", 0, 0, 0.5], ["Se", "8d", 0.2869, 0.25, 0.125]]}}, "notes_on_the_results": {"notes": ["Relaxed AgFeSe₂: space group I-42d, 8 atoms in the primitive cell, 23.54 Å³ per atom, 5.67 g/cm³", "Neighbours: Ag has 4 Se at 2.63 Å [AgSe₄ tetrahedron, angles 105 to 118°]. Fe has 4 Se at 2.36 Å [FeSe₄ tetrahedron]. Se has 2 Fe at 2.36 Å (116° apart) and 2 Ag at 2.63 Å.", "Formation energy: −0.308 eV per atom, from fcc Ag (space group Fm-3m), ferromagnetic bcc Fe (space group Im-3m) and trigonal Se (space group P3_121).", "Magnetism: antiferromagnetic, with no net moment. Spins are opposed in all of the Fe–Fe pairs at 4.00 Å. The spins form alternating (001) layers, 2.7 Å apart. The moments within atomic spheres, whose radii are about 0.4 of each atom's shortest bond and so grow with it, are Fe ±3.42 μB.", "This is the lowest state found from 11 collinear starts. On the structure relaxed from parallel spins, rougher runs with fewer k-points give the states these energies in meV per Fe, by the share of Fe–Fe pairs that are opposed: this order (all at 4.04 Å and none at 5.91 Å), −419; 3/4 at 4.04 Å and half at 5.91 Å, −347; half at 4.04 Å and none at 5.91 Å, −257; half at 4.04 Å and all at 5.91 Å, −250; parallel, 0. With each relaxed and with the full k-points, this state lies 445 meV per Fe below parallel spins. The list leaves out further states, from −160 up. In the list, the state at 0 is a metal.", "Band gap (r²SCAN+D3): 0.65 eV, indirect, from the zone-boundary point k = (0.5, 0.5, 0) to the zone-boundary point k = (0, 0, 1). The least direct gap is 0.94 eV, at the zone-boundary point k = (0.5, 0.5, 0). Here k is in the reciprocal axes of the conventional cell."]}, "run_times": {"this_calculation": ["The learned potential PET-OMat, first guess at the structure, which DFT may not use (8 atoms): 9 s on 4 vCPUs (AMD EPYC).", "r²SCAN+D3 single point, 11 runs (8 atoms): from 8 s (200 k-points, light settings) to 40 s (432 k-points, spin-polarised) on 4 vCPUs (AMD EPYC), summing to 2.9 min.", "r²SCAN+D3 single point, 4 runs (16 atoms, spin-polarised, light settings): from 26 s (100 k-points) to 42 s (108 k-points) on 16 vCPUs, summing to 2.3 min.", "r²SCAN+D3 relaxation (8 atoms, 200 k-points, spin-polarised, 4 steps): 74 s on 16 vCPUs (AMD EPYC).", "r²SCAN+D3 single point (8 atoms, 200 k-points, spin-polarised, light settings): 30 s on 4 vCPUs (AMD EPYC).", "r²SCAN+D3 relaxation (8 atoms, 5×5×5 k-mesh, spin-polarised, 5 steps): 12 s on 16 vCPUs (Intel Xeon).", "r²SCAN+D3 single point with band energies (8 atoms, 200 k-points, bands at 98 k-points, spin-polarised): 46 s on 16 vCPUs (Intel Xeon).", "r²SCAN+D3 single point with band energies (8 atoms, 200 k-points, bands at 18 k-points, spin-polarised): 23 s on 4 vCPUs (AMD EPYC).", "s-dftd3, D3 dispersion energies at several volumes (8 atoms): 1 s on 4 vCPUs (AMD EPYC).", "Together these used 88 vCPU-minutes."]}}